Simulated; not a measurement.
{"formula": "Cr2AlC", "space_group": "P6_3/mmc", "property": "sound speeds, the Debye temperature, and rough estimates of the thermal conductivity", "method": {"name": "Christoffel's equation for sound, starting from the crystal as relaxed in optB88-vdW", "program": "VASP 6.6.1", "run_in": "optB88-vdW", "by_quantity": ["Debye temperature, longitudinal speed of sound, transverse speed of sound: optB88-vdW, from the elastic constants"], "in_general": "The elastic constants, from strained cells in the ground state's own method, give the speeds and the Debye temperature. Cahill's model gives the conductivity of a glass, and Slack's formula a rough one for the crystal, with no scattering calculated and the anharmonicity guessed from Poisson's ratio. In our test on 51 measured crystals, with r²SCAN's elastic constants, Slack's was typically off by a factor of 2.6, either way. The ground state's own program gives the stresses. Our own scripts fit the elastic constants to them, and apply the published formulas."}, "structure": {"cell": {"a": 2.85, "c": 12.67}, "sites": [["Cr", "4f", "1/3", "2/3", 0.5852], ["Al", "2c", "1/3", "2/3", 0.25], ["C", "2a", 0, 0, 0]], "relaxed_in": "optB88-vdW", "starting_structure": "a calculated one from the Materials Project"}, "values": {"longitudinal_sound_speed_of_a_polycrystal_in_km/s": 8.05, "shear_sound_speed_of_a_polycrystal_in_km/s": 4.91, "Debye_mean_of_the_sound_speeds_in_km/s": 5.43, "highest_sound_speed_in_any_direction_in_km/s": 8.09, "lowest_sound_speed_in_any_direction_in_km/s": 4.78, "acoustic_impedance_of_a_polycrystal_in_MRayl": 42.9, "Debye_temperature_from_the_elastic_constants_in_K": 723, "least_lattice_thermal_conductivity_at_300_K_by_Cahill's_model_in_W/(m_K)": 1.47, "lattice_thermal_conductivity_at_300_K_by_Slack's_formula_in_W/(m_K)": null}, "notes_on_the_results": {"notes": ["Sound, from the elastic constants by VASP's optB88-vdW: in a polycrystal 8.05 km/s lengthwise and 4.91 in shear, from a bulk modulus of 174 GPa, a shear modulus of 129 GPa and a density of 5.33 g/cm³. Its acoustic impedance is 42.9 MRayl.", "The three waves' speeds in km/s are 8.01, 5.04 and 4.90 along a; 8.04, 4.90 and 4.90 along c. Over all directions they range from 4.78 to 8.09.", "Debye temperature: 723 K, from a mean speed of 5.43 km/s, which is over the single crystal's directions and weights the slowest waves most.", "Cahill's model gives 1.47 W/(m K) at 300 K for the conductivity that its lattice would have as a glass, which is roughly the least that it could have.", "In optB88-vdW it is a metal, whose electrons carry and scatter heat, so Slack's estimate is left out."]}, "run_times": {"this_calculation": ["The learned potential PET-OMat, finite-difference Hessian to precondition DFT's relaxation, 7 runs (16 atoms): 10 to 14 s each on 4 vCPUs (Intel Xeon), summing to 84 s.", "VASP, optB88-vdW relaxation in a fixed cell for the elastic constants, 7 runs (16 atoms, 1,200 k-points, spin-polarised, 3 steps): 32 min to 2.3 h each on 32 vCPUs, summing to 9.2 h.", "Together these used 294 vCPU-hours."]}}